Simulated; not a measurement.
{"formula": "Sr2AlSn2", "space_group": "Ibam", "property": "relaxed structure and formation energy", "method": {"name": "r²SCAN", "program": "dft", "known_error": "On alloys and other crystals with few anions or none in our tests, it missed measured formation enthalpies by 0.05 eV per atom and volumes by 1.5% on average. Its competing phases and elements may have used any of our builds. Put on one zero, their energies agreed within 0.13 meV per atom in nine of ten, but about one magnetic run in fifty ended in another state."}, "notes": ["A learned potential took the relaxation's first steps, and DFT finished it. No distortion of lower symmetry was looked for, except any that an order of spins or orbitals brings, so the crystal may be unstable against one.", "The values with spin–orbit coupling rest on a further run, with no atom moved. All the others leave it out.", "The hull is built from a list of measured and predicted phases of these elements, in the same method. Most of those were relaxed by a learned potential and then loosely by DFT, which in a few left the potential's cell as it was.", "The states at the Fermi level are averaged over about 0.1 eV.", "The formation energy is relative to fcc Sr (ferromagnetic in r²SCAN, unlike the real metal; the moments lower that metal by about 8 meV per Sr atom), fcc Al and grey Sn.", "Our list of phases has no other structure of this formula, so none was compared.", "r²SCAN puts grey tin, the reference for Sn, about 0.1 eV per atom too far below white tin, the metal (against the real difference in Mehl et al., arXiv:2010.07168). So a metal's formation energy can be about 0.1 eV too high for each Sn atom, as our fit to measured intermetallics also finds, with a wide scatter. That changes its energy above the hull only where elemental Sn is a competing phase."], "values": {"formation_energy_eV_per_atom": -0.552, "energy_above_hull_meV_per_atom": 84, "cohesive_energy_eV_per_atom": 3.29, "band_gap_eV": 0.0, "states_at_fermi_level_per_eV_per_atom": 0.61, "unenhanced_sommerfeld_coefficient_mJ_per_K2_per_mol_of_atoms": 1.45, "density_g_per_cm3": 4.38, "volume_Å3_per_atom": 33.31, "magnetic_order": "none", "formation_energy_with_spin_orbit_eV_per_atom": -0.557, "band_gap_with_spin_orbit_eV": 0.0, "states_at_fermi_level_with_spin_orbit_per_eV_per_atom": 0.62, "dimensions_of_bonding": 3, "is_polar": false, "nearest_neighbours_Å": {"Al–Sn": 2.76, "Sr–Al": 3.35}, "neighbours": {"Sr": "2 Al at 3.35 Å and 6 Sn (4 at 3.45, 1 at 3.57 and 1 at 3.69 Å)", "Al": "4 Sn at 2.76 Å and 4 Sr at 3.35 Å", "Sn": "2 Al at 2.76 Å (75° apart) and 6 Sr (4 at 3.45, 1 at 3.57 and 1 at 3.69 Å)"}, "shortest_distances_of_other_pairs_Å": {"Al–Al": 3.37}, "lowest_mixture_of_other_formulas": [{"formula": "SrSn", "space_group": "Cmcm", "share_of_atoms": 0.8, "formation_energy_eV_per_atom": -0.795, "structure_is_from": "the Materials Project"}, {"formula": "Al", "share_of_atoms": 0.2}], "energy_above_that_mixture_meV_per_atom": 84}, "structure": {"cell": {"a": 7.096, "b": 13.927, "c": 6.74}, "sites": [["Sr", "8j", 0.199, 0.3598, 0], ["Al", "4a", 0, 0, 0.25], ["Sn", "8j", 0.2161, 0.1124, 0]], "relaxed_in": "r²SCAN", "before_relaxation": {"source": "a calculated one from the Alexandria database", "space_group": "Ibam", "cell": {"a": 7.107, "b": 13.969, "c": 6.753}, "sites": [["Sr", "8j", 0.1999, 0.3603, 0], ["Al", "4a", 0, 0, 0.25], ["Sn", "8j", 0.2174, 0.1134, 0]]}}, "notes_on_the_results": {"notes": ["No lower state came from starting with parallel or opposed spins."]}, "run_times": {"relaxation_and_ground_state": ["The learned potential PET-MAD, first guess at the structure, which DFT may not use (10 atoms): 9 s on 4 vCPUs (AMD EPYC).", "r²SCAN single point, 7 runs (10 atoms): from 20 s (96 k-points, light settings) to 56 s (256 k-points) on 4 vCPUs (Intel Xeon), summing to 3.9 min.", "r²SCAN single point, 3 runs (spin-polarised, light settings): from 7 s to 15 s (both of those: 20 atoms, 48 k-points) on 16 vCPUs, summing to 33 s.", "r²SCAN relaxation (10 atoms, 128 k-points, 4 steps): 10 s on 16 vCPUs (Intel Xeon).", "r²SCAN single point with band energies (10 atoms, 128 k-points, bands at 115 k-points): 18 s on 16 vCPUs (Intel Xeon).", "r²SCAN single point with density of states (10 atoms, 75 k-points, 600-point k-mesh for the density of states): 10 s on 16 vCPUs (Intel Xeon).", "r²SCAN+SOC single point with density of states (10 atoms, 75 k-points, 600-point k-mesh for the density of states): 19 s on 16 vCPUs (AMD EPYC).", "Together these used 40 vCPU-minutes."]}}